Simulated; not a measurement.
{"formula": "Rb2CeBr4Cl2", "space_group": "C2/m", "property": "orbital make-up of the electronic states", "method": {"name": "r²SCAN+rVV10, with Löwdin's projections of the states", "program": "our DFT code", "known_error": "In our tests on 61 crystals, our DFT code and VASP agreed within 0.05 eV on a centre and 1 point on a share nine times in ten, but another choice of orbitals often changes a share by 10 to 60% of itself, and typically moves a centre by 0.1 eV, or by 0.3 for an early metal's d and 0.7 for a metal's p."}, "notes": ["Our DFT code projects the states on free atoms' orbitals, made orthogonal by Löwdin's method, and our own script averages over energy, so counts and shares are approximate.", "A shell's centre is the mean energy of the middle 80% of its filled states, over all its element's atoms, and its marks are the means around their 10% and 90% points. Its count includes its share of the bonds, so a formally empty shell has one too.", "Energies are from the valence-band top, and states are counted down to −12 eV, or −17 for Rb 4p, Ce 5d, Br 4p and Cl 3p. A shell may have gaps between its marks, so its centre is a mean and needn't be a level. Weight in a distant band can pull a mark far out, and the centre too.", "The shares of the highest filled and the lowest empty state are means over any states that are degenerate with them. Those within 0.3 eV can differ, since a flatter band nearby can outweigh that state.", "The rest of the states lies in shells that aren't named, such as most elements' outer s, or in no orbital, as between the atoms. Most metals' empty p shells aren't projected on, so their neighbours' counts and shares take in part of that weight.", "The d shell of Ce is wide enough to take in part of the neighbours' states, so its weight in the filled states can be too high.", "These states are calculated without spin–orbit coupling, which would split Br 4p, Ce 4f and Rb 4p.", "The remaining notes are on the crystal's structure and ground state.", "The gap of a halide in r²SCAN+rVV10 is typically 25 to 35% too narrow, by our tests."], "structure": {"cell": {"a": 12.725, "b": 7.667, "c": 6.165, "beta": 95.27}, "sites": [["Rb", "4i", 0.3384, 0, 0.7243], ["Ce", "2a", 0, 0, 0], ["Br", "8j", 0.0981, 0.2605, 0.7773], ["Cl", "4i", 0.1606, 0, 0.2911]], "relaxed_in": "r²SCAN+rVV10", "starting_structure": "a calculated one from the Alexandria database"}, "values": {"filled_shells": {"Rb 4p": {"electrons_per_atom": 6.0, "centre_eV": -9.11, "lower_mark_eV": -9.1, "upper_mark_eV": -9.1}, "Ce 5d": {"electrons_per_atom": 2.1, "centre_eV": null, "lower_mark_eV": null, "upper_mark_eV": -1.1}, "Ce 4f": {"electrons_per_atom": 1.0, "centre_eV": -0.78, "lower_mark_eV": -1.5, "upper_mark_eV": -0.3}, "Br 4p": {"electrons_per_atom": 5.4, "centre_eV": -1.04, "lower_mark_eV": -2.1, "upper_mark_eV": -0.3}, "Cl 3p": {"electrons_per_atom": 5.4, "centre_eV": -1.57, "lower_mark_eV": -2.5, "upper_mark_eV": -0.5}}, "shares_within_0.3_eV_of_the_valence_band_top_percent": {"Br 4p": 81, "Cl 3p": 15, "Ce 4f": 2, "the rest": 1}, "shares_within_0.3_eV_of_the_conduction_band_bottom_percent": {"Ce 4f": 96, "Br 4p": 2, "Cl 3p": 1}, "shares_of_the_highest_filled_state_percent": {"Br 4p": 90, "Cl 3p": 9}, "shares_of_the_lowest_empty_state_percent": {"Ce 4f": 100}}, "ground_state": {"method": "r²SCAN+rVV10", "program": "our DFT code", "energy_above_hull_meV_per_atom": 4, "magnetic_order": "none"}, "notes_on_the_results": {"notes": ["Part of Ce 5d lies far down, among the s bands, which pull its lower mark down to −13.5 eV, and can pull its centre too, which comes out at −3.34 eV, so neither is given as a value.", "The highest energy at which Rb 4p holds most of the states is −9.05 eV, and the next band begins 6.30 eV above that."]}, "run_times": {"this_property": ["Our DFT code, r²SCAN+rVV10 single point with density of states (9 atoms, 4×4×4 k-mesh, 9×9×9 k-mesh for the density of states): 39 s on 16 vCPUs (Intel Xeon)."]}}